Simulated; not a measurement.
{"series": "Ions by the loss of Me from ZrMeₙ, in the gas", "what_changes": "the number of Me ligands, n", "about": "These values are gathered from the members' own records, and the series may have further members that aren't given here. A pair of members is compared in the methods that have both. The methods disagree on it if two put it in opposite orders, each by more than any stated margin, and it's otherwise too close to tell if one is within that margin. Signs are counted likewise. A percentage is null where the mean size is within the margin. Agreement between methods doesn't show that they're right.", "quantities": [{"quantity": "the threshold at 0 K of dissociative attachment, with the electron on what is lost, in eV", "methods_and_checks": ["A threshold is the least energy that an electron has to bring for the parts at rest, with no barrier or resonance calculated, and a negative one means that the step gives out energy. Single points in PySCF, in a triple-zeta basis with diffuse functions (quadruple zeta for CCSD(T)), on ωB97X-D3(BJ) structures, with a shared spin–orbit shift and, unless the value is vertical, zero-point energy. A member may never have been made. Each ion has the lowest form that any start reached. Other isomers weren't searched for, and may lie lower. Thresholds of attachment aren't checked against measurements."], "members": [{"member": "e⁻ + ZrMe → Zr + CH3⁻", "note": "The methods disagree on the spin of ZrMe: the quartet is lower in PBE0-D3(BJ) and r²SCAN-D4, by up to 0.15 eV. The relaxed ZrMe is taken as the doublet in every method. In the reference determinant of CCSD(T), ZrMe is a mixture of spins (⟨S²⟩ is 1.03, against 0.75 for a pure doublet), which makes CCSD(T) and B2GP-PLYP-D3(BJ) less sure. Its own record has more doubts.", "ωB97M-V": 2.55, "PBE0-D3(BJ)": 2.82, "r²SCAN-D4": 2.78, "B2GP-PLYP-D3(BJ)": 2.55, "CCSD(T)": 2.52}, {"member": "e⁻ + ZrMe2 → ZrMe + CH3⁻", "note": "The methods disagree on the spin of ZrMe: the quartet is lower in PBE0-D3(BJ) and r²SCAN-D4, by up to 0.15 eV. The relaxed ZrMe is taken as the doublet in every method. The singlet of ZrMe2 lies too close to its triplet to be sure of its spin. Its own record has more doubts.", "ωB97M-V": 2.87, "PBE0-D3(BJ)": 3.14, "r²SCAN-D4": 3.07, "B2GP-PLYP-D3(BJ)": 3.02, "CCSD(T)": 2.79}, {"member": "e⁻ + ZrMe3 → ZrMe2 + CH3⁻", "note": "The singlet of ZrMe2 lies too close to its triplet to be sure of its spin.", "ωB97M-V": 3.17, "PBE0-D3(BJ)": 3.17, "r²SCAN-D4": 3.11, "B2GP-PLYP-D3(BJ)": 3.21, "CCSD(T)": 3.17}, {"member": "e⁻ + ZrMe4 → ZrMe3 + CH3⁻", "ωB97M-V": 3.18, "PBE0-D3(BJ)": 3.19, "r²SCAN-D4": 3.12, "B2GP-PLYP-D3(BJ)": 3.23, "CCSD(T)": 3.16}], "agreement": {"margin": 0.05, "all methods": {"on_each_member's_sign": {"agree": 4, "disagree": 0}, "on_each_pair's_order": {"agree": 3, "disagree": 0, "too_close_to_tell": 3}}, "PBE0-D3(BJ) against ωB97M-V": {"on_each_member's_sign": {"agree": 4, "disagree": 0}, "on_each_pair's_order": {"agree": 3, "disagree": 0, "too_close_to_tell": 3}, "mean_difference": 0.137, "mean_absolute_difference_as_percent_of_the_mean_size": 4.7, "mean_absolute_difference_in_changes_between_members_as_percent_of_their_mean_size": 48.9}, "r²SCAN-D4 against ωB97M-V": {"on_each_member's_sign": {"agree": 4, "disagree": 0}, "on_each_pair's_order": {"agree": 3, "disagree": 0, "too_close_to_tell": 3}, "mean_difference": 0.0775, "mean_absolute_difference_as_percent_of_the_mean_size": 4.7, "mean_absolute_difference_in_changes_between_members_as_percent_of_their_mean_size": 51.6}, "B2GP-PLYP-D3(BJ) against ωB97M-V": {"on_each_member's_sign": {"agree": 4, "disagree": 0}, "on_each_pair's_order": {"agree": 5, "disagree": 0, "too_close_to_tell": 1}, "mean_difference": 0.06, "mean_absolute_difference_as_percent_of_the_mean_size": 2.0, "mean_absolute_difference_in_changes_between_members_as_percent_of_their_mean_size": 21.0}, "CCSD(T) against ωB97M-V": {"on_each_member's_sign": {"agree": 4, "disagree": 0}, "on_each_pair's_order": {"agree": 5, "disagree": 0, "too_close_to_tell": 1}, "mean_difference": -0.0325, "mean_absolute_difference_as_percent_of_the_mean_size": 1.1, "mean_absolute_difference_in_changes_between_members_as_percent_of_their_mean_size": 11.4}}}, {"quantity": "the threshold at 0 K of dissociative ionisation, in eV", "methods_and_checks": ["A threshold is the least energy that an electron has to bring for the parts at rest, with no barrier or resonance calculated, and a negative one means that the step gives out energy. Single points in PySCF, in a triple-zeta basis with diffuse functions (quadruple zeta for CCSD(T)), on ωB97X-D3(BJ) structures, with a shared spin–orbit shift and, unless the value is vertical, zero-point energy. A member may never have been made. Each ion has the lowest form that any start reached. Other isomers weren't searched for, and may lie lower. The check that follows covers only the members that are marked as within it. On 16 measured thresholds of dissociative ionisation (of halomethanes, three hydrides and three carbonyls), ωB97M-V is off by a mean of 0.25 eV (2.1%), which passes the limit of 3% that was set beforehand, as do its trends."], "members": [{"member": "e⁻ + ZrMe → Zr⁺ + CH3 + 2 e⁻", "note": "The methods disagree on the spin of ZrMe: the quartet is lower in PBE0-D3(BJ) and r²SCAN-D4, by up to 0.15 eV. The relaxed ZrMe is taken as the doublet in every method. In the reference determinant of CCSD(T), ZrMe is a mixture of spins (⟨S²⟩ is 1.03, against 0.75 for a pure doublet), which makes CCSD(T) and B2GP-PLYP-D3(BJ) less sure. Its own record has more doubts.", "ωB97M-V": 9.16, "PBE0-D3(BJ)": 9.07, "r²SCAN-D4": 9.01, "B2GP-PLYP-D3(BJ)": 9.02, "CCSD(T)": 9.19}, {"member": "e⁻ + ZrMe2 → ZrMe⁺ + CH3 + 2 e⁻", "note": "The singlet of ZrMe2 lies too close to its triplet to be sure of its spin.", "ωB97M-V": 9.12, "PBE0-D3(BJ)": 9.16, "r²SCAN-D4": 9.09, "B2GP-PLYP-D3(BJ)": 9.06, "CCSD(T)": 9.12}, {"member": "e⁻ + ZrMe3 → ZrMe2⁺ + CH3 + 2 e⁻", "ωB97M-V": 9.34, "PBE0-D3(BJ)": 9.29, "r²SCAN-D4": 9.2, "B2GP-PLYP-D3(BJ)": 9.28, "CCSD(T)": 9.39}, {"member": "e⁻ + ZrMe4 → ZrMe3⁺ + CH3 + 2 e⁻", "ωB97M-V": 9.51, "PBE0-D3(BJ)": 9.39, "r²SCAN-D4": 9.27, "B2GP-PLYP-D3(BJ)": 9.46, "CCSD(T)": 9.55}], "agreement": {"margin": 0.05, "all methods": {"on_each_member's_sign": {"agree": 4, "disagree": 0}, "on_each_pair's_order": {"agree": 5, "disagree": 1}}, "PBE0-D3(BJ) against ωB97M-V": {"on_each_member's_sign": {"agree": 4, "disagree": 0}, "on_each_pair's_order": {"agree": 5, "disagree": 0, "too_close_to_tell": 1}, "mean_difference": -0.055, "mean_absolute_difference_as_percent_of_the_mean_size": 0.8, "mean_absolute_difference_in_changes_between_members_as_percent_of_their_mean_size": 38.5}, "r²SCAN-D4 against ωB97M-V": {"on_each_member's_sign": {"agree": 4, "disagree": 0}, "on_each_pair's_order": {"agree": 5, "disagree": 0, "too_close_to_tell": 1}, "mean_difference": -0.14, "mean_absolute_difference_as_percent_of_the_mean_size": 1.5, "mean_absolute_difference_in_changes_between_members_as_percent_of_their_mean_size": 47.4}, "B2GP-PLYP-D3(BJ) against ωB97M-V": {"on_each_member's_sign": {"agree": 4, "disagree": 0}, "on_each_pair's_order": {"agree": 5, "disagree": 0, "too_close_to_tell": 1}, "mean_difference": -0.0775, "mean_absolute_difference_as_percent_of_the_mean_size": 0.8, "mean_absolute_difference_in_changes_between_members_as_percent_of_their_mean_size": 20.0}, "CCSD(T) against ωB97M-V": {"on_each_member's_sign": {"agree": 4, "disagree": 0}, "on_each_pair's_order": {"agree": 5, "disagree": 0, "too_close_to_tell": 1}, "mean_difference": 0.03, "mean_absolute_difference_as_percent_of_the_mean_size": 0.3, "mean_absolute_difference_in_changes_between_members_as_percent_of_their_mean_size": 11.9}}}, {"quantity": "the threshold at 0 K of dissociative attachment, with the electron on what remains, in eV", "methods_and_checks": ["A threshold is the least energy that an electron has to bring for the parts at rest, with no barrier or resonance calculated, and a negative one means that the step gives out energy. Single points in PySCF, in a triple-zeta basis with diffuse functions (quadruple zeta for CCSD(T)), on ωB97X-D3(BJ) structures, with a shared spin–orbit shift and, unless the value is vertical, zero-point energy. A member may never have been made. Each ion has the lowest form that any start reached. Other isomers weren't searched for, and may lie lower. Thresholds of attachment aren't checked against measurements."], "members": [{"member": "e⁻ + ZrMe → Zr⁻ + CH3", "note": "The methods disagree on the spin of ZrMe: the quartet is lower in PBE0-D3(BJ) and r²SCAN-D4, by up to 0.15 eV. The relaxed ZrMe is taken as the doublet in every method. In the reference determinant of CCSD(T), ZrMe is a mixture of spins (⟨S²⟩ is 1.03, against 0.75 for a pure doublet), which makes CCSD(T) and B2GP-PLYP-D3(BJ) less sure. Its own record has more doubts.", "ωB97M-V": 2.31, "PBE0-D3(BJ)": 2.14, "r²SCAN-D4": 1.98, "B2GP-PLYP-D3(BJ)": 2.3, "CCSD(T)": 2.26}, {"member": "e⁻ + ZrMe2 → ZrMe⁻ + CH3", "note": "The singlet of ZrMe2 lies too close to its triplet to be sure of its spin. In the reference determinant of B2GP-PLYP-D3(BJ), ZrMe⁻ is a mixture of spins (⟨S²⟩ is 2.21, against 2.00 for a pure triplet), which makes B2GP-PLYP-D3(BJ) less sure.", "ωB97M-V": 2.3, "PBE0-D3(BJ)": 2.38, "r²SCAN-D4": 2.25, "B2GP-PLYP-D3(BJ)": 2.37, "CCSD(T)": 2.15}, {"member": "e⁻ + ZrMe3 → ZrMe2⁻ + CH3", "note": "In the reference determinant of B2GP-PLYP-D3(BJ), ZrMe2⁻ is a mixture of spins (⟨S²⟩ is 1.11, against 0.75 for a pure doublet), which makes B2GP-PLYP-D3(BJ) less sure.", "ωB97M-V": 2.5, "PBE0-D3(BJ)": 2.53, "r²SCAN-D4": 2.42, "B2GP-PLYP-D3(BJ)": 2.54, "CCSD(T)": 2.33}, {"member": "e⁻ + ZrMe4 → ZrMe3⁻ + CH3", "ωB97M-V": 2.78, "PBE0-D3(BJ)": 2.74, "r²SCAN-D4": 2.64, "B2GP-PLYP-D3(BJ)": 2.64, "CCSD(T)": 2.53}], "agreement": {"margin": 0.05, "all methods": {"on_each_member's_sign": {"agree": 4, "disagree": 0}, "on_each_pair's_order": {"agree": 5, "disagree": 1}}, "PBE0-D3(BJ) against ωB97M-V": {"on_each_member's_sign": {"agree": 4, "disagree": 0}, "on_each_pair's_order": {"agree": 5, "disagree": 0, "too_close_to_tell": 1}, "mean_difference": -0.025, "mean_absolute_difference_as_percent_of_the_mean_size": 3.2, "mean_absolute_difference_in_changes_between_members_as_percent_of_their_mean_size": 50.3}, "r²SCAN-D4 against ωB97M-V": {"on_each_member's_sign": {"agree": 4, "disagree": 0}, "on_each_pair's_order": {"agree": 5, "disagree": 0, "too_close_to_tell": 1}, "mean_difference": -0.15, "mean_absolute_difference_as_percent_of_the_mean_size": 6.1, "mean_absolute_difference_in_changes_between_members_as_percent_of_their_mean_size": 55.2}, "B2GP-PLYP-D3(BJ) against ωB97M-V": {"on_each_member's_sign": {"agree": 4, "disagree": 0}, "on_each_pair's_order": {"agree": 5, "disagree": 0, "too_close_to_tell": 1}, "mean_difference": -0.01, "mean_absolute_difference_as_percent_of_the_mean_size": 2.6, "mean_absolute_difference_in_changes_between_members_as_percent_of_their_mean_size": 41.7}, "CCSD(T) against ωB97M-V": {"on_each_member's_sign": {"agree": 4, "disagree": 0}, "on_each_pair's_order": {"agree": 5, "disagree": 0, "too_close_to_tell": 1}, "mean_difference": -0.155, "mean_absolute_difference_as_percent_of_the_mean_size": 6.3, "mean_absolute_difference_in_changes_between_members_as_percent_of_their_mean_size": 38.0}}}]}